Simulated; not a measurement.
{"property": "core-level binding energies and their shifts (XPS)", "surface": "bare Pd(111)", "species": "SiMe3(NMe2) ((dimethylamino)trimethylsilane), adsorbed whole. Its N is bonded to 1 Pd of the surface.", "structure_from": "r²SCAN+rVV10 in our DFT code relaxed it, after a search with a learned potential. It's the lowest structure found in which the adsorbate stays whole, and its reactions, which may lead lower, weren't searched for. In that functional it lies at -1.54 eV from the clean slab and the free adsorbate.", "series": ["Core levels after adsorption of trimethylsilyl compounds, Me3SiX, on bare Pd(111), changing the group X", "Core levels after adsorption of SiMe3(NMe2) on the close-packed faces of bare metals, changing the metal"], "slab": "The slab was cut from the bulk crystal, with 4 atomic layers. The lowest 2 are held at the bulk's places. Here its cell has 64 Pd, Si, 5 C, 15 H and N in all, on 1.05 nm², which makes 0.95 of the added species per nm².", "definition": "A binding energy is the energy that takes one electron out of that atom's core shell, with the other electrons relaxed and the nuclei held, as in the main line of an X-ray photoelectron spectrum (XPS). It counts from the Fermi level. For a shift from a gas, the clean face's work function is added. A shift is this line less the other, so that a positive one is a higher binding energy. Its initial-state part is the change in the depth of the shell's Kohn–Sham level without a hole, and its final-state part is the rest, which is negative where the hole is better screened. Satellites, multiplets and vibrations are left out.", "method": "Plane-wave PAW DFT in VASP 6.6.1, in r²SCAN, RPBE and PBEsol, all on that one structure, with a cutoff of 450 eV, real-space projectors, Gaussian smearing of 0.15 eV, a shifted 3×3 mesh, and the Coulomb kernel cut off across the vacuum. The PAW files are Pd, Si_GW, C, H and N_GW. Each energy is the difference of two self-consistent total energies, with and without the hole (ΔSCF). The hole is spherical and has no spin, and the rest of the core is frozen. The runs have no spin. The electron goes to the Fermi level. Our own classical correction, for a charge and its mirror image with the calculated dipole, takes out the repulsion of the hole's periodic images. Charges are Bader's, from critic2, and count the hole's own. They're only a rough guide to a shift, since a hole makes its atom's basin swell, and the border between two atoms of one element moves easily. So a species' gain of Bader electrons overstates what the hole draws from the slab, most of all where its atom is bonded to the surface. A bond here is a distance within about 0.4 Å of the sum of two covalent radii.", "scale": "The calculation gives only differences, so each functional is made to match one measured line of each element, which no shift depends on: Si 2p3/2 at 107.1 eV in SiH4 gas (our estimate from the 107.3 eV that Ozaki et al., 2016 give for Si 2p, which we take for the doublet's centre); N 1s at 405.52 eV in NH3 gas (as given by Jana and Herbert, 2023); C 1s at 290.84 eV in CH4 gas (as given by Wang and Chong, 2025); Pd 3d5/2 at 335.08 eV from the Fermi level in palladium (as given by NIST Technical Note 1289).", "known_errors": "Our lab check was on faces of metals, clean and with atoms or small molecules. r²SCAN missed 19 measured shifts of the substrate's own top atoms by 0.07 eV on average, or 20% of their mean size (RPBE by 0.06 eV and PBEsol by 0.06 eV), and by 0.1 at most, and had the right sign in 15 of the 15 of 0.2 eV or more. It missed 34 binding energies by 0.20 eV on average, or 0.05% (RPBE by 0.26 eV and PBEsol by 0.27 eV), and by 0.7 at most. In a change of those from one species or surface to another it missed by 0.29 eV, or 23% of the changes' mean size. That met our own marks. It had no case like this one, with such a species on this sort of substrate, so these values' errors may be larger. On the molecules by which we chose the PAW files, r²SCAN's shifts differed on average from those of all-electron PySCF, whose whole core relaxes, by 0.18 eV for Si (7%; 6 molecules; 0.11 eV in the final-state part alone), 0.04 eV for N (1%; 8 molecules; 0.02 eV in the final-state part alone), 0.05 eV for C (1%; 10 molecules; 0.03 eV in the final-state part alone) and 0.12 eV for Pd (in a shift of only 0.0; 2 molecules; 0.01 eV in the final-state part alone). In tests on Al, Cu or Ru, a line moved by 0.02 eV on average and 0.07 at most with the holes twice as far apart, at the same coverage (6 holes, in PBEsol); by 0.01 eV on average and 0.02 at most with a finer k-mesh (6 holes, in PBEsol); by 0.04 eV on average and 0.14 at most with a cutoff of 600 eV and exact projectors (6 holes, in r²SCAN). At the top of a tall species the holes' distance moved one by 0.11 eV. No thicker slab of a metal was tested. No shift of a surface species from a free molecule was checked against measurements, and such a one also has the error of the face's vacuum level. The lines are for this coverage, and include the field of the species in the other cells. In three PBEsol tests outside metals, a quarter of the coverage moved a line by 0.14 to 0.37 eV, or 14 to 27% of the species' change to the vacuum level. A line also depends on its structure: bonds 0.02 Å shorter moved one molecule's Hf 4f by 0.22 eV.", "substrate": {"about": "Its own lines are of a hole in a supercell of 64 atoms of the bulk crystal, at the slab's calculated lattice. The scales' crystals have lattices of their own, so even a pure metal's line can differ a little from the one that sets its scale.", "binding_energy_eV": {"Pd 3d5/2": {"r²SCAN": 335.09, "RPBE": 335.09, "PBEsol": 335.09}}, "clean_face's_work_function_eV": {"r²SCAN": 5.28, "RPBE": 5.08, "PBEsol": 5.4}, "work_function_with_the_species_in_r²SCAN_eV": 3.96}, "lines": [{"line": "Si 2p3/2", "atom": "Si1", "which_is": "Si in SiMe3(NMe2), bonded to N and 3 C", "atoms_like_it_with_itself": 1, "bond_lengths_ang": {"N": [1.82], "C": [1.86, 1.86, 1.88]}, "height_over_the_clean_face's_outermost_heavy_atom_ang": 3.4, "binding_energy_eV": {"r²SCAN": 100.67, "RPBE": 100.65, "PBEsol": 100.55}, "shifts": [{"from": "free SiMe3(NMe2)'s Si bonded to N and 3 C", "eV": {"r²SCAN": 0.09, "RPBE": -0.06, "PBEsol": 0.08}, "initial-state_part_in_r²SCAN_eV": 1.89, "final-state_part_in_r²SCAN_eV": -1.8}], "in_r²SCAN": {"bader_charge_without_and_with_the_hole_e": [2.84, 2.06], "species'_gain_of_bader_electrons_with_the_hole": 0.41, "correction_for_the_hole's_images_already_included_eV": -0.12}}, {"line": "N 1s", "atom": "N2", "which_is": "N in SiMe3(NMe2), bonded to 2 C and Si, and to Pd of the surface", "atoms_like_it_with_itself": 1, "bond_lengths_ang": {"C": [1.48, 1.48], "Si": [1.82], "surface Pd": [2.28]}, "height_over_the_clean_face's_outermost_heavy_atom_ang": 2.5, "binding_energy_eV": {"r²SCAN": 398.74, "RPBE": 398.77, "PBEsol": 398.84}, "shifts": [{"from": "free SiMe3(NMe2)'s N bonded to 2 C and Si", "eV": {"r²SCAN": 0.29, "RPBE": 0.16, "PBEsol": 0.35}, "initial-state_part_in_r²SCAN_eV": 3.0, "final-state_part_in_r²SCAN_eV": -2.71}], "in_r²SCAN": {"bader_charge_without_and_with_the_hole_e": [-1.38, -1.28], "species'_gain_of_bader_electrons_with_the_hole": 0.45, "correction_for_the_hole's_images_already_included_eV": -0.05}}, {"line": "C 1s", "atom": "C3", "which_is": "C in SiMe3(NMe2), bonded to 3 H and N", "atoms_like_it_with_itself": 2, "bond_lengths_ang": {"H": [1.09, 1.1, 1.1], "N": [1.48]}, "height_over_the_clean_face's_outermost_heavy_atom_ang": 2.8, "binding_energy_eV": {"r²SCAN": 285.15, "RPBE": 285.13, "PBEsol": 285.02}, "shifts": [{"from": "free SiMe3(NMe2)'s C bonded to 3 H and N", "eV": {"r²SCAN": -0.73, "RPBE": -0.88, "PBEsol": -0.72}, "initial-state_part_in_r²SCAN_eV": 1.72, "final-state_part_in_r²SCAN_eV": -2.45}], "in_r²SCAN": {"bader_charge_without_and_with_the_hole_e": [0.26, -0.8], "species'_gain_of_bader_electrons_with_the_hole": 0.42, "correction_for_the_hole's_images_already_included_eV": -0.05}}, {"line": "C 1s", "atom": "C4", "which_is": "C in SiMe3(NMe2), bonded to 3 H and Si", "atoms_like_it_with_itself": 3, "bond_lengths_ang": {"H": [1.09, 1.1, 1.11], "Si": [1.86]}, "height_over_the_clean_face's_outermost_heavy_atom_ang": 2.9, "binding_energy_eV": {"r²SCAN": 283.69, "RPBE": 283.72, "PBEsol": 283.63}, "shifts": [{"from": "free SiMe3(NMe2)'s C bonded to 3 H and Si (the one at 289.62 eV in r²SCAN, 1.88 Å from its heavy neighbour)", "eV": {"r²SCAN": -0.65, "RPBE": -0.81, "PBEsol": -0.66}, "initial-state_part_in_r²SCAN_eV": 1.61, "final-state_part_in_r²SCAN_eV": -2.26}], "in_r²SCAN": {"bader_charge_without_and_with_the_hole_e": [-0.79, -1.46], "species'_gain_of_bader_electrons_with_the_hole": 0.38, "range_of_the_like_atoms'_initial-state_shifts_from_this_one_eV": [-0.06, 0.04], "correction_for_the_hole's_images_already_included_eV": -0.08}}, {"line": "Pd 3d5/2", "atom": "Pd5", "which_is": "surface Pd bonded to 9 Pd, and to N of the species", "atoms_like_it_with_itself": 1, "bond_lengths_ang": {"Pd": "2.77 to 2.89", "species N": [2.28]}, "height_over_the_clean_face's_outermost_heavy_atom_ang": 0.2, "binding_energy_eV": {"r²SCAN": 335.1, "RPBE": 335.06, "PBEsol": 335.08}, "shifts": [{"from": "the substrate's own line", "eV": {"r²SCAN": 0.01, "RPBE": -0.03, "PBEsol": 0.0}, "initial-state_part_in_r²SCAN_eV": 0.03, "final-state_part_in_r²SCAN_eV": -0.02}], "in_r²SCAN": {"bader_charge_without_and_with_the_hole_e": [0.1, 0.25], "correction_for_the_hole's_images_already_included_eV": 0.0}}], "agreement_of_the_functionals": {"shifts_whose_sign_they_agree_on": 3, "shifts_whose_sign_they_disagree_on": 0, "other_shifts_within_0.1_eV_of_zero_in_one_or_more": 2, "their_mean_span": "0.14 eV, or 39% of the shifts' mean size"}, "clean_face's_top_atoms'_binding_energies_in_r²SCAN_eV": ["Pd bonded to 9 Pd, 0.0 Å deep: 334.83", "Pd bonded to 12 Pd, 2.2 Å deep: 335.02"], "structure": {"about": "In Å, with z along the outward normal. The atoms with lines are numbered, and the rest of the species and the slab's nearest atoms follow.", "cell_ang": [[11.004, 0.0, 0.0], [-5.502, 9.529, 0.0], [0.0, 0.0, 23.0]], "atoms": ["Si1 0.00 0.00 0.00", "N2 -1.36 -0.75 -0.94", "C3 -1.51 -2.17 -0.59", "C4 1.63 -0.75 -0.48", "Pd5 -1.10 -0.63 -3.21", "C -0.05 1.85 -0.22", "H -0.84 2.31 0.38", "H 0.91 2.28 0.09", "H -0.21 2.15 -1.27", "C -0.29 -0.40 1.81", "H 0.44 0.18 2.40", "H -0.12 -1.45 2.04", "H -1.28 -0.12 2.17", "H 2.33 -0.67 0.37", "H 2.11 -0.20 -1.31", "H 1.57 -1.80 -0.76", "C -2.63 -0.06 -0.61", "H -2.59 0.99 -0.91", "H -2.85 -0.13 0.46", "H -3.46 -0.54 -1.16", "H -0.59 -2.72 -0.81", "H -2.32 -2.62 -1.19", "H -1.77 -2.29 0.47", "Pd 1.66 -0.63 -3.41", "Pd 0.28 1.77 -3.41", "Pd -2.50 -3.03 -3.42", "Pd -3.88 -0.63 -3.42", "Pd -2.49 1.77 -3.42", "Pd 0.28 -3.03 -3.41", "Pd 0.24 0.16 -5.61", "Pd -1.12 -2.19 -5.62", "Pd -2.48 0.16 -5.63", "Pd -2.48 -7.77 -3.41", "Pd -1.11 4.14 -3.40", "Pd -6.61 -0.63 -3.41", "Pd -2.48 6.51 -3.40", "Pd -3.86 -5.39 -3.41"]}, "run_times": ["the ground state of a slab in VASP, in PBEsol and then RPBE and then r²SCAN (86 atoms): 1,695 s on 16 vCPUs (Intel Xeon).", "a core hole of a slab in VASP, in PBEsol and then RPBE and then r²SCAN, 5 runs (86 atoms): 1,689 to 2,222 s each on 16 vCPUs (AMD EPYC, Intel Xeon)."]}